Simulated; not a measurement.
{"material": "amorphous SiO₂/largely crystalline HfO₂ with an oxide layer of 75% C and 25% Dy", "family": "dipole layers between amorphous silica and largely crystalline hafnia", "design": {"dopant": "Dy", "codopant": "C", "share": 75}, "added_cations_1e14_per_cm2": {"C": 5.44, "Dy": 1.81}, "method": "Learned potentials made this structure. NEP89 quenched the two films, and PET-MAD relaxed them, and then, with every mass set to 25 u, melted the middle of the stack at 5000 K, held it at 3200 K for 4.5 ps, cooled it to 1400 K in 9 ps and then to 100 K, and relaxed it. r²SCAN in our DFT code at 500 eV (PAW, Γ point, dipole correction) then relaxed it for up to 12 steps, towards 0.12 eV/Å. Atoms tagged 0 stayed where the potentials put them, and those tagged 2 moved as one body. The undoped stacks' and crystalline oxides' values were calculated beforehand in our DFT code, with the same PAW files. A threshold shift is the vacuum step of a blank, which is the same stack with a layer of HfO₂, less this stack's. The learned potential is poor for open 4f shells, so it melted Y in place of Dy, and only the DFT relaxation tells the two apart. There Dy is trivalent, with its 4f electrons held in the core, so their levels are left out of the gap. In trials with C alone, no chain of bonds joined the silica to the hafnia in 12 of 16 cells. The shift of such a cell is that of two separate faces with the oxide between them, and not of a bonded gate stack. About half of the carbon was free CO₂.", "check_against_measurements": "This method missed its check: for six elements, differences between mean shifts were 0.32 V off, where 0.25 was allowed and predicting no change gives 0.44. That supports a large change's direction, and not its size. The other quantities are unchecked. No measured shift was compared for C. Measured with Dy alone, in other stacks: about −0.25 V from a 1 nm cap, of which an unknown share reached the interface (Van Elshocht et al., Journal of Vacuum Science and Technology B 27, 209, 2009).", "limits": "There is no silicon channel, gate metal or fixed charge, and the layer was put at the interface by hand. The potentials have no explicit long-range electrostatics. PET-MAD's energies favour large dipoles more than r²SCAN's do, so it probably exaggerates differences between layers. The slab's free faces can set its gap. The melt's height is fixed by an assumed volume for each oxide, which the added thickness mostly repeats.", "note": "This is one small glass. Its step scatters from glass to glass by 0.6 to 1.2 V, depending on the layer, so only the mean of many is a prediction. A state's shares are as our DFT code divides it among the atoms, and another division would give other shares.", "caution": "Some of these results are doubtful; see the notes after them.", "zero_of_the_shifts": "The blank only adds HfO₂ to HfO₂, which should shift nothing, yet its vacuum step lies 0.26 ± 0.05 V from that of the stack with no layer, for an unknown cause. So the zero of these shifts is unsure by about that much, and those from the blank were mostly more negative than the measured ones.", "r2SCAN": {"vacuum_step_hafnia_less_silica_eV": 1.988, "slab_gap_eV": 0.933, "highest_filled_state_shares": {"O": 0.94, "Si": 0.0, "Hf": 0.01, "C": 0.03, "Dy": 0.02}, "lowest_empty_state_shares": {"O": 0.54, "Si": 0.45, "Hf": 0.0, "C": 0.0, "Dy": 0.0}, "threshold_shift_V": -3.614, "largest_force_left_eV_per_angstrom": 0.215, "dopants": {"C": {"effective_coordination_number": 2.46, "oxygen_bond_angstrom": 1.223, "share_of_its_oxygens_on_Si": 0.0, "share_of_its_oxygens_on_Hf": 0.27}, "Dy": {"effective_coordination_number": 5.51, "oxygen_bond_angstrom": 2.264, "share_of_its_oxygens_on_Si": 0.09, "share_of_its_oxygens_on_Hf": 0.55}}, "Si_O_Si_bridges": 47, "oxygens_on_one_Si": 1, "O_O_bonds": 0}, "structure_from_the_learned_potentials": {"cell_angstrom": [10.5, 10.5, 30.0], "elements": "O O O Si O Si Si Si O O O O O O Si O Si Si O O O O O O Si O Si O O Si Si Si O Si O O O Si Si O O O O O O O O Si O O O Si O Si O O O O O O Si O Si O Si O Si O Si O Si O O O O O O O Hf O O O O O O Hf Hf Hf O Hf O Hf O O Hf O O O O O O O O O O Hf O O Hf O O O O Hf O Hf Hf O O O O Hf O Hf O O Hf O O O Hf Hf O O Hf Hf Hf Hf O Hf Hf O O Hf O O O C O O O O Dy O O O O C O C C C O O Dy C O", "tags": "10100011111111100111100011000101010111110011101110101110000000100111000011211211212212221111122212121121122211221111222221211221111121222221222111111111111111111111111", "positions_angstrom": [[5.778, 7.849, 11.368], [4.009, 0.845, 5.692], [1.286, 1.588, 12.14], [4.506, 9.771, 5.807], [3.148, 3.468, 6.16], [2.521, 4.906, 6.756], [3.423, 4.944, 9.711], [9.031, 2.97, 9.155], [5.445, 10.428, 12.261], [10.086, 5.796, 10.799], [6.566, 2.441, 12.624], [10.326, 9.454, 12.368], [2.159, 5.53, 10.495], [8.666, 7.318, 12.321], [5.326, 1.541, 12.068], [4.399, 2.02, 8.052], [7.486, 9.611, 5.998], [4.027, 2.001, 9.618], [3.787, 1.71, 12.58], [3.02, 0.841, 10.202], [7.738, 9.712, 11.767], [7.993, 0.663, 5.857], [10.472, 0.589, 6.242], [8.596, 8.468, 5.584], [6.22, 9.415, 11.284], [7.414, 6.098, 10.304], [9.773, 7.464, 6.14], [3.448, 8.718, 5.096], [9.188, 4.302, 8.27], [2.693, 0.775, 11.803], [3.411, 1.947, 6.755], [8.584, 5.968, 11.432], [0.634, 7.739, 5.251], [10.488, 2.117, 11.505], [2.069, 1.305, 7.413], [9.182, 2.22, 12.366], [1.472, 8.67, 14.422], [9.033, 8.772, 11.69], [1.03, 6.599, 10.822], [7.875, 3.042, 10.275], [2.666, 6.396, 6.048], [0.243, 10.16, 8.637], [9.236, 8.586, 10.082], [3.294, 3.375, 10.012], [1.299, 7.285, 12.241], [9.349, 5.873, 6.067], [5.936, 9.828, 9.739], [1.27, 8.785, 12.893], [1.163, 7.797, 9.728], [8.902, 1.745, 8.136], [5.38, 1.907, 10.485], [9.834, 4.478, 6.781], [4.8, 5.549, 10.324], [7.843, 3.118, 11.912], [10.433, 2.66, 10.028], [1.863, 9.152, 6.936], [10.144, 7.732, 7.717], [6.03, 9.548, 5.226], [9.42, 3.087, 5.976], [0.948, 4.583, 6.93], [9.185, 1.55, 6.535], [3.348, 5.159, 8.113], [5.912, 6.709, 10.189], [7.209, 9.273, 7.561], [2.166, 7.961, 5.822], [3.11, 7.902, 20.817], [10.45, 8.601, 9.025], [8.184, 4.644, 12.307], [1.078, 0.036, 7.297], [4.611, 9.432, 7.405], [5.838, 8.989, 8.359], [5.655, 7.423, 8.748], [8.804, 5.419, 15.157], [5.882, 6.119, 19.235], [1.717, 4.315, 24.852], [5.834, 2.524, 19.304], [4.334, 4.298, 17.401], [4.156, 0.806, 24.902], [9.946, 1.019, 19.371], [8.363, 8.063, 20.539], [1.752, 2.568, 22.895], [8.357, 4.325, 21.048], [1.716, 0.815, 24.848], [6.969, 7.809, 24.852], [0.746, 2.686, 19.15], [5.594, 4.309, 23.378], [0.346, 4.311, 23.376], [8.262, 6.058, 24.476], [0.602, 4.188, 21.279], [7.25, 2.566, 20.7], [5.888, 7.786, 21.267], [2.186, 6.068, 20.843], [8.704, 2.671, 19.209], [4.159, 4.308, 24.902], [5.594, 0.807, 23.379], [9.407, 0.811, 24.904], [3.133, 0.862, 21.127], [1.754, 9.559, 22.894], [8.294, 0.585, 20.48], [9.41, 4.31, 24.902], [3.307, 2.49, 19.067], [3.212, 9.799, 19.17], [9.725, 2.562, 23.086], [1.656, 5.71, 16.417], [0.605, 7.806, 21.254], [8.26, 9.558, 24.478], [9.73, 9.563, 23.088], [4.477, 2.558, 23.089], [7.003, 9.524, 20.806], [3.212, 4.252, 20.986], [7.004, 6.06, 22.893], [9.728, 6.06, 23.083], [5.495, 0.592, 15.514], [4.672, 4.372, 19.454], [5.768, 9.617, 19.242], [9.838, 4.343, 19.63], [8.259, 2.56, 24.479], [4.479, 9.557, 23.086], [7.005, 9.554, 22.895], [6.969, 4.312, 24.849], [1.718, 7.808, 24.846], [4.502, 0.832, 19.643], [1.755, 6.056, 22.89], [10.04, 7.602, 19.499], [0.154, 7.046, 17.332], [4.479, 6.057, 23.086], [0.343, 0.813, 23.379], [5.836, 0.82, 21.268], [4.025, 7.947, 17.322], [5.892, 4.339, 21.181], [1.913, 9.605, 20.716], [2.021, 2.594, 20.779], [9.41, 7.808, 24.899], [0.583, 0.907, 21.143], [0.346, 7.809, 23.374], [5.597, 7.807, 23.379], [3.01, 6.057, 24.474], [3.009, 2.559, 24.477], [4.159, 7.807, 24.903], [7.223, 6.108, 20.701], [3.01, 9.556, 24.476], [7.002, 2.558, 22.896], [6.966, 0.808, 24.849], [4.47, 7.83, 19.166], [3.792, 6.774, 14.657], [8.674, 3.108, 15.043], [7.443, 9.883, 15.159], [8.713, 4.265, 15.125], [0.735, 5.972, 19.537], [3.389, 5.988, 19.211], [0.29, 9.518, 19.359], [1.345, 9.999, 16.799], [2.178, 8.033, 16.31], [10.488, 4.744, 17.451], [1.295, 1.653, 16.292], [3.686, 3.253, 15.585], [2.416, 9.761, 12.208], [4.925, 6.634, 14.418], [10.084, 0.729, 17.368], [4.702, 3.808, 16.171], [0.557, 5.831, 17.075], [0.763, 0.608, 16.797], [5.832, 3.939, 15.748], [6.035, 6.517, 14.135], [2.177, 3.42, 17.188], [6.472, 10.49, 15.347], [8.711, 6.016, 19.238]]}, "structure_after_r2SCAN": {"cell_angstrom": [10.5, 10.5, 30.0], "elements": "O O O Si O Si Si Si O O O O O O Si O Si Si O O O O O O Si O Si O O Si Si Si O Si O O O Si Si O O O O O O O O Si O O O Si O Si O O O O O O Si O Si O Si O Si O Si O Si O O O O O O O Hf O O O O O O Hf Hf Hf O Hf O Hf O O Hf O O O O O O O O O O Hf O O Hf O O O O Hf O Hf Hf O O O O Hf O Hf O O Hf O O O Hf Hf O O Hf Hf Hf Hf O Hf Hf O O Hf O O O C O O O O Dy O O O O C O C C C O O Dy C O", "tags": "10100011111111100111100011000101010111110011101110101110000000100111000011211211212212221111122212121121122211221111222221211221111121222221222111111111111111111111111", "positions_angstrom": [[5.782, 7.881, 11.356], [4.009, 0.845, 5.692], [1.338, 1.73, 12.168], [4.506, 9.771, 5.807], [3.148, 3.468, 6.16], [2.521, 4.906, 6.756], [3.438, 4.989, 9.728], [9.038, 2.97, 9.172], [5.421, 10.486, 12.225], [10.138, 5.858, 10.873], [6.593, 2.5, 12.62], [10.327, 9.599, 12.186], [2.227, 5.65, 10.537], [8.682, 7.425, 12.318], [5.354, 1.605, 12.073], [4.399, 2.02, 8.052], [7.486, 9.611, 5.998], [4.031, 2.044, 9.632], [3.833, 1.806, 12.61], [3.04, 0.895, 10.252], [7.713, 9.793, 11.701], [7.993, 0.663, 5.857], [10.472, 0.589, 6.242], [8.596, 8.468, 5.584], [6.19, 9.455, 11.269], [7.461, 6.167, 10.304], [9.773, 7.464, 6.14], [3.448, 8.718, 5.096], [9.188, 4.302, 8.27], [2.722, 0.871, 11.865], [3.411, 1.947, 6.755], [8.617, 6.059, 11.457], [0.634, 7.739, 5.251], [10.506, 2.184, 11.562], [2.069, 1.305, 7.413], [9.223, 2.369, 12.436], [1.154, 8.998, 14.464], [9.011, 8.864, 11.636], [1.073, 6.69, 10.908], [7.908, 3.095, 10.311], [2.666, 6.396, 6.048], [0.243, 10.16, 8.637], [9.166, 8.594, 10.026], [3.274, 3.418, 9.998], [1.308, 7.434, 12.302], [9.349, 5.873, 6.067], [5.895, 9.853, 9.717], [1.198, 8.954, 12.931], [1.142, 7.846, 9.759], [8.902, 1.745, 8.136], [5.393, 1.983, 10.484], [9.834, 4.478, 6.781], [4.855, 5.539, 10.297], [7.868, 3.217, 11.958], [10.422, 2.624, 10.046], [1.863, 9.152, 6.936], [10.144, 7.732, 7.717], [6.03, 9.548, 5.226], [9.42, 3.087, 5.976], [0.948, 4.583, 6.93], [9.185, 1.55, 6.535], [3.348, 5.159, 8.113], [5.94, 6.73, 10.198], [7.209, 9.273, 7.561], [2.166, 7.961, 5.822], [2.579, 8.812, 20.979], [10.427, 8.608, 9.033], [8.169, 4.754, 12.329], [1.078, 0.036, 7.297], [4.611, 9.432, 7.405], [5.838, 8.989, 8.359], [5.655, 7.423, 8.748], [7.894, 5.974, 15.536], [5.35, 7.028, 19.413], [1.204, 5.228, 25.055], [5.299, 3.425, 19.5], [3.806, 5.133, 17.55], [3.643, 1.719, 25.105], [9.416, 1.912, 19.571], [7.825, 8.989, 20.724], [1.239, 3.482, 23.098], [7.827, 5.229, 21.263], [1.203, 1.728, 25.052], [6.456, 8.723, 25.056], [0.206, 3.583, 19.352], [5.081, 5.223, 23.582], [-0.168, 5.225, 23.58], [7.749, 6.972, 24.68], [0.089, 5.107, 21.474], [6.715, 3.47, 20.902], [5.357, 8.687, 21.454], [1.647, 6.965, 21.039], [8.167, 3.573, 19.42], [3.646, 5.221, 25.106], [5.08, 1.721, 23.583], [8.893, 1.724, 25.108], [2.615, 1.775, 21.346], [1.241, 10.473, 23.098], [7.767, 1.481, 20.663], [8.896, 5.223, 25.105], [2.764, 3.409, 19.269], [2.621, 10.771, 19.34], [9.212, 3.476, 23.29], [1.118, 6.574, 16.66], [0.081, 8.719, 21.44], [7.747, 10.471, 24.681], [9.217, 10.476, 23.292], [3.964, 3.471, 23.292], [6.469, 10.436, 21.02], [2.693, 5.154, 21.178], [6.491, 6.974, 23.096], [9.215, 6.974, 23.286], [6.173, 0.758, 15.168], [4.142, 5.267, 19.635], [5.208, 10.516, 19.462], [9.294, 5.247, 19.848], [7.746, 3.473, 24.682], [3.965, 10.47, 23.29], [6.492, 10.468, 23.099], [6.455, 5.225, 25.052], [1.205, 8.722, 25.049], [3.958, 1.738, 19.855], [1.242, 6.97, 23.093], [9.502, 8.517, 19.706], [-0.408, 7.918, 17.519], [3.966, 6.971, 23.289], [-0.17, 1.727, 23.582], [5.318, 1.736, 21.463], [3.442, 8.881, 17.552], [5.364, 5.257, 21.35], [1.379, 10.52, 20.91], [1.49, 3.504, 20.997], [8.897, 8.722, 25.102], [0.055, 1.809, 21.326], [-0.168, 8.722, 23.577], [5.084, 8.721, 23.582], [2.496, 6.97, 24.678], [2.495, 3.473, 24.681], [3.645, 8.72, 25.106], [6.685, 7.016, 20.907], [2.497, 10.47, 24.68], [6.489, 3.472, 23.1], [6.452, 1.722, 25.052], [3.956, 8.708, 19.387], [3.524, 7.594, 15.008], [7.715, 3.7, 15.099], [8.274, 10.327, 14.818], [7.772, 4.84, 15.34], [0.203, 6.878, 19.72], [2.85, 6.873, 19.395], [-0.23, 10.42, 19.512], [0.587, 10.812, 16.642], [1.6, 8.872, 16.564], [9.919, 5.617, 17.651], [0.783, 2.517, 16.523], [2.972, 4.239, 15.725], [2.421, 9.871, 12.29], [4.672, 7.733, 14.859], [9.519, 1.622, 17.538], [4.001, 4.843, 16.232], [-0.002, 6.699, 17.288], [0.148, 1.47, 16.893], [5.025, 5.168, 15.646], [5.79, 7.942, 14.634], [1.594, 4.309, 17.474], [7.225, 10.79, 15.009], [8.176, 6.923, 19.462]]}, "notes_on_the_results": {"known_limit": "Where our DFT code holds a lanthanide's 4f shell in the core, it uses pslibrary's PAW files with an added f projector. That projector was set by agreement with VASP, so a repeat in VASP isn't wholly independent. "}, "run_times": ["melt and quench of 2 cells with the learned potential PET-MAD, 64 runs (167 atoms): 2,157 to 5,094 s each on 4 vCPUs (AMD EPYC, Intel Xeon).", "r²SCAN relaxation in our DFT code, 122 runs (167 atoms): 182 to 1,385 s each on 16 vCPUs (AMD EPYC, Intel Xeon).", "HSE06 single point in our DFT code, 4 runs (167 atoms): 470 to 719 s each on 16 vCPUs (AMD EPYC).", "r²SCAN relaxation in our DFT code (167 atoms): 643 s on 16 vCPUs (AMD EPYC)."]}